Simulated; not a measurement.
{"formula": "ZrTeS2", "space_group": "P2_1/m", "property": "dielectric response", "method": {"name": "r²SCAN perturbation theory for the field, and r²SCAN+rVV10 finite displacements for the vibrations, at 0 K", "program": "dft"}, "notes": ["The indices and the reflectance, at normal incidence, hold well below the gap and above the vibrations, and the polarisability is by Clausius and Mossotti's relation. A single permittivity is a mean over directions, and the single index and the reflectance follow from the mean electronic permittivity. The principal indices are listed lowest first, and the birefringence is their spread.", "Tensors have x along a and y in the plane of a and b, and a Born tensor is that of the atom at its site's listed position, with a row for each direction of the field. An element's sites are numbered in the structure's order.", "The listed frequencies are harmonic, at Γ and transverse, with each degenerate set given once. Stability away from Γ wasn't calculated.", "The values leave out spin–orbit coupling."], "caution": "Some of these results are doubtful; see the notes after them.", "structure": {"cell": {"a": 5.141, "b": 3.771, "c": 9.831, "beta": 101.83}, "sites": [["Zr", "2e", 0.1925, 0.25, 0.356], ["Te", "2e", 0.6502, 0.25, 0.8487], ["S", "2e", 0.0954, 0.25, 0.7888], ["S", "2e", 0.7281, 0.25, 0.4548]], "relaxed_in": "r²SCAN+rVV10", "starting_structure": "a calculated one from the Open Quantum Materials Database"}, "values": {"static_permittivity": 24.0, "electronic_permittivity": 14.1, "ionic_permittivity": 9.95, "refractive_index": 3.75, "principal_refractive_indices": [2.684, 3.492, 4.776], "birefringence": 2.093, "reflectance_below_the_gap": 0.335, "electronic_polarisability_Å3_per_formula_unit": 18.1, "static_permittivity_tensor": [[43.2, 0, 0.57], [0, 20.5, 0], [0.57, 0, 8.3]], "electronic_permittivity_tensor": [[22.8, 0, -0.68], [0, 12.2, 0], [-0.68, 0, 7.23]], "born_charges_e": [{"site": "Zr", "mean": 3.49, "tensor": [[2.39, 0, -0.48], [0, 5.69, 0], [0.15, 0, 2.4]]}, {"site": "Te", "mean": 1.38, "tensor": [[5.94, 0, 0.34], [0, -1.75, 0], [0.49, 0, -0.06]]}, {"site": "S1", "mean": -2.71, "tensor": [[-5.91, 0, 0.17], [0, -1.29, 0], [-0.59, 0, -0.92]]}, {"site": "S2", "mean": -2.17, "tensor": [[-2.42, 0, -0.03], [0, -2.65, 0], [-0.04, 0, -1.43]]}], "infrared_active_frequencies_cm-1": [86, 90, 169, 211, 236, 239, 252, 313, 335], "permittivity_that_each_adds": [0.89, 3.64, 0.05, 0.01, 1.42, 1.88, 0.03, 1.81, 0.22], "other_optical_frequencies_cm-1": [54, 59, 93, 109, 133, 209, 219, 232, 246, 296, 304, 320], "highest_polar_longitudinal_frequency_cm-1": 365}, "ground_state": {"method": "r²SCAN+rVV10", "program": "dft", "energy_above_hull_meV_per_atom": 68, "magnetic_order": "none"}, "notes_on_the_results": {"notes": ["Light that passes straight through the layers has indices of 3.492 and 4.766, which differ by 1.275. The least direct gap is only 0.39 eV in r²SCAN+rVV10, whose gaps are usually too narrow, so the electronic permittivity and the figures that grow with it may be too large. In our tests r²SCAN's ε∞ was 7% above measurement in GaAs, but 29% in Cu₂O, whose band edge has d states.", "For a field straight across the layers the static permittivity is 8.30. Of the 9.95 that the ions add to the mean permittivity, 3.64 comes from the vibration at 90 cm⁻¹ (kinetic energy 51% Te, 30% Zr and 19% S), 1.88 from that at 239 cm⁻¹ (61% S and 39% Zr) and 1.81 from that at 313 cm⁻¹ (80% S and 19% Zr). The lowest vibration that adds 0.1 or more is at 86 cm⁻¹ (54% Te, 23% Zr and 23% S), and adds 0.89. The polar vibrations' mean frequency, weighted by what each adds and taken over inverse squares, is 123 cm⁻¹.", "The lowest optical vibration's kinetic energy is 81% Te, and the highest one's 77% S and 22% Zr.", "With so narrow a gap the electronic permittivity can be far off.", "The structure's symmetry forbids piezoelectricity.", "The remaining notes are on the crystal's structure and ground state.", "In r²SCAN+rVV10, a gap as narrow as this crystal's is often half the real one, or less."], "on_the_method": {"known_error": "In our tests against measurements, in r²SCAN, electronic permittivities over 5, in transition metals' compounds, were typically 16% too high (12 crystals), and static ones from 20 to 40 were 16% off (20, mostly measured at room temperature)."}}, "run_times": {"this_property": ["r²SCAN+rVV10 finite-difference Γ-point phonons with their ground state (8 atoms, 216 k-points): 2.1 min on 16 vCPUs (Intel Xeon).", "r²SCAN DFPT permittivity and Born charges with their ground state (8 atoms, 216 k-points, further k-points of its own for the field's response): 3.1 min on 16 vCPUs (Intel Xeon).", "Together these used 83 vCPU-minutes."]}}